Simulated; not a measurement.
{"formula": "Tl3SbS3", "space_group": "R3m", "property": "orbital make-up of the electronic states", "method": {"name": "r²SCAN+rVV10, with Löwdin's projections of the states", "program": "our DFT code", "known_error": "In our tests on 61 crystals, our DFT code and VASP agreed within 0.05 eV on a centre and 1 point on a share nine times in ten, but another choice of orbitals often changes a share by 10 to 60% of itself, and typically moves a centre by 0.1 eV, or by 0.3 for an early metal's d and 0.7 for a metal's p."}, "notes": ["Our DFT code projects the states on free atoms' orbitals, made orthogonal by Löwdin's method, and our own script averages over energy, so counts and shares are approximate.", "A shell's centre is the mean energy of the middle 80% of its filled states, over all its element's atoms, and its marks are the means around their 10% and 90% points. Its count includes its share of the bonds, so a formally empty shell has one too.", "Energies are from the valence-band top, and states are counted down to −17 eV. A shell may have gaps between its marks, so its centre is a mean and needn't be a level. Weight in a distant band can pull a mark far out, and the centre too.", "The shares of the highest filled and the lowest empty state are means over any states that are degenerate with them. Those within 0.3 eV can differ, since a flatter band nearby can outweigh that state.", "The rest of the states lies in shells that aren't named, such as most elements' outer s, or in no orbital, as between the atoms.", "These states are calculated without spin–orbit coupling, which would split Sb 5p and Tl 6p.", "The remaining notes are on the crystal's structure and ground state.", "The gap in r²SCAN+rVV10 is typically 20 to 30% too narrow, by our tests.", "With spin–orbit coupling a gap in r²SCAN+rVV10 is usually too narrow, so it needn't be nearer the real one than the gap without."], "values": {"filled_shells": {"Tl 6s": {"electrons_per_atom": 1.8, "centre_eV": -4.31, "lower_mark_eV": -6.2, "upper_mark_eV": -0.7}, "Tl 6p": {"electrons_per_atom": 1.1, "centre_eV": null, "lower_mark_eV": null, "upper_mark_eV": -0.8}, "Sb 5s": {"electrons_per_atom": 1.7, "centre_eV": -8.4, "lower_mark_eV": -13.5, "upper_mark_eV": -1.7}, "Sb 5p": {"electrons_per_atom": 2.5, "centre_eV": null, "lower_mark_eV": null, "upper_mark_eV": -1.1}, "S 3p": {"electrons_per_atom": 4.6, "centre_eV": -2.04, "lower_mark_eV": -5.4, "upper_mark_eV": -0.4}}, "shares_within_0.3_eV_of_the_valence_band_top_percent": {"S 3p": 68, "Tl 6s": 17, "Tl 6p": 5, "Sb 5p": 4, "Sb 5s": 4, "the rest": 2}, "shares_within_0.3_eV_of_the_conduction_band_bottom_percent": {"Tl 6p": 63, "S 3p": 15, "Sb 5p": 7, "Tl 6s": 3, "Sb 5s": 2, "the rest": 10}, "shares_of_the_highest_filled_state_percent": {"S 3p": 62, "Tl 6s": 33, "Tl 6p": 4, "the rest": 1}, "shares_of_the_lowest_empty_state_percent": {"Tl 6p": 51, "S 3p": 20, "Sb 5p": 13, "Sb 5s": 8, "Tl 6s": 4, "the rest": 5}}, "structure": {"cell": {"a": 9.525, "c": 7.39}, "sites": [["Tl", "9b", 0.128, 0.872, 0], ["Sb", "3a", 0, 0, 0.5694], ["S", "9b", 0.13, 0.87, 0.411]], "relaxed_in": "r²SCAN+rVV10", "starting_structure": "a calculated one from the Materials Project"}, "ground_state": {"method": "r²SCAN+rVV10", "program": "our DFT code", "energy_above_hull_meV_per_atom": 0, "magnetic_order": "none"}, "notes_on_the_results": {"notes": ["Part of Tl 6p lies far down, among the s bands, which pull its lower mark down to −12.5 eV, and can pull its centre too, which comes out at −4.07 eV, so neither is given as a value.", "Part of Sb 5p lies far down, among the s bands, which pull its lower mark down to −11.8 eV, and can pull its centre too, which comes out at −3.99 eV, so neither is given as a value."]}, "run_times": {"this_property": ["Our DFT code, r²SCAN+rVV10 single point with density of states (7 atoms, 5×5×5 k-mesh, 10×10×10 k-mesh for the density of states): 31 s on 16 vCPUs (Intel Xeon)."]}}